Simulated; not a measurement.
{"formula": "Mg2InMoO6", "space_group": "P1", "property": "refractive index and optical absorption", "method": {"name": "r²SCAN+U by independent particles, moved to HSE06's gap, without excitons, local fields, phonons or spin–orbit coupling", "program": "dft", "known_error": "We have no test on magnets, and in our tests on 54 other crystals with direct gaps over 1.2 eV, it missed the refractive index measured below the gap by 3% on average."}, "notes": ["In a magnet one shift for all transitions is crude, and those within an ion's own shell, which colour many such crystals, are missing.", "Spin–orbit coupling, which is left out, may change the gap and this spectrum.", "The onsets share the error of HSE06's gap. In our one test on a magnet of a 4d or 5d metal HSE06's gap was about 2 eV wider than the measured one, and in 44 magnetic insulators of 3d metals it missed by 0.7 eV on average.", "Coordinates of k are in the reciprocal axes of the conventional cell.", "The remaining notes are on the crystal's structure and ground state.", "The gap in r²SCAN+U may be too narrow, but a U on Mo or W can also open a gap in a crystal that is really a metal.", "r²SCAN+U can choose the wrong magnetic order, or give one to a crystal that really has none.", "A U can give moments to a compound with one d electron that really has none, as it does the metal SrVO₃, and VO₂, whose ions really pair."], "caution": "Some of these results are doubtful; see the notes after them.", "values": {"refractive_index_at_long_wavelengths": 2.16, "electronic_permittivity": 4.68, "refractive_index_at_589_nm": 2.17, "refractive_index_at_589_nm_by_polarisation": {"nearly perpendicular to the ac plane": 2.12, "at 46° from c": 2.15, "at 20° from a": 2.27}, "birefringence_at_long_wavelengths": 0.092, "birefringence_at_589_nm": 0.146, "abbe_number": null, "onset_of_direct_absorption_at_1_per_μm_eV": 1.89, "onset_above_band_gap_eV": 0.24, "onset_of_direct_absorption_at_10_per_μm_eV": 3.7, "direct_absorption_at_589_nm_per_μm": 8.0, "efficiency_of_an_ideal_solar_cell_0.5_μm_thick_by_direct_absorption_percent": 14.8}, "structure": {"cell": {"a": 5.193, "b": 5.217, "c": 5.573, "alpha": 62.16, "beta": 62.44, "gamma": 61.05}, "sites": [["Mg", "1a", 0, 0, 0], ["Mg", "1a", 0.4959, 0.5137, 0.4991], ["In", "1a", 0.7908, 0.7902, 0.6421], ["Mo", "1a", 0.2921, 0.3075, 0.1163], ["O", "1a", 0.1065, 0.3854, 0.8291], ["O", "1a", 0.1885, 0.9239, 0.3112], ["O", "1a", 0.3777, 0.7005, 0.8191], ["O", "1a", 0.5509, 0.2212, 0.3038], ["O", "1a", 0.6816, 0.1151, 0.8225], ["O", "1a", 0.905, 0.5872, 0.3026]], "relaxed_in": "r²SCAN+U (U = 2.7 eV on Mo)", "starting_structure": "a calculated one from the Alexandria database"}, "ground_state": {"method": "r²SCAN+U", "program": "dft", "energy_above_hull_meV_per_atom": 52, "magnetic_order": "ferromagnetic"}, "notes_on_the_results": {"notes": ["Every transition is moved up by 0.33 eV, which makes the least direct gap 1.75 eV, as in HSE06. The band gap in HSE06 is 1.65 eV, and without phonons nothing is absorbed between the two.", "The transition across r²SCAN+U's least direct gap, at the zone-boundary point k = (0.5, 0, 0.5), is weak: its Kane energy 2|p|²/m is 0.02 eV, as a mean over polarisations. The first transition at that point whose mean Kane energy is 1 eV or more lies 2.77 eV higher.", "Some polarisation reaches 1 per μm at 1.82 eV, and at 1.93 eV all of them do, a spread of 0.11 eV. The first polarisation lies at 44° from c and the last at 28° from a, 73° apart.", "Up to 9 eV, the mean ε₂, smoothed by 0.1 eV, has peaks of 1.3 at 2.1 eV, 4.3 at 4.6 eV and 4.8 at 8.3 eV.", "Light of 589 nm lies above the direct gap, so the index there is the real part of a complex one, which we haven't tested and which can change fast with the wavelength. The mean index doesn't rise from 656 nm to 486, where it is 2.42 and 2.14, so it has no Abbe number.", "Sunlight (AM1.5G) offers 24.0 mA/cm² above the band gap of 1.65 eV, of which a film 500 nm thick on a mirror, with no reflection at its front, absorbs 12.0 by direct transitions. With only the radiative loss of a perfect absorber with that gap, a film's efficiency would be 14.8%.", "HSE06 can hold up moments and open a false gap in a compound of a 4d or 5d metal that is really a metal, as many ruthenates and molybdates are."]}, "run_times": {"this_property": ["HSE06 single point with band energies, 2 runs (10 atoms, 4×4×4 k-mesh, bands at 4 k-points, spin-polarised): 33 to 36 s each on 16 vCPUs (AMD EPYC).", "PBEsol+U single point, 2 runs (10 atoms, 3×3×3 k-mesh, spin-polarised): 7 to 9 s each on 4 vCPUs (AMD EPYC).", "PBEsol+U search for the lowest filling of the orbitals (10 atoms, 3×3×3 k-mesh, spin-polarised, light settings): 29 s on 4 vCPUs (AMD EPYC).", "r²SCAN+U single point with independent-particle optics (10 atoms, 392 k-points, 74 bands, k·p interpolation between the k-points, spin-polarised): 74 s on 16 vCPUs (AMD EPYC).", "r²SCAN+U single point with independent-particle optics (10 atoms, 392 k-points, 1 k-point for the optics, 18 empty bands, spin-polarised): 55 s on 16 vCPUs (AMD EPYC).", "Together these used 56 vCPU-minutes."]}}